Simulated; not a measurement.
{"what": "The least recoil energy that knocks MoH off a surface, as in sputtering and in the ion step of plasma atomic layer etching", "surface": "a monolayer of MoS₂, then modified (added H: 8 in the cell, or 5.7 per nm²)", "kick": "It's given to the group MoH, led by its Mo, with ligands that it shared with its neighbours, along the outward normal.", "series": "Other records change the material, its ending, the modifier, its coverage, the kicked atoms or the angle.", "method": "Born–Oppenheimer molecular dynamics in plane-wave PAW DFT, with r²SCAN in VASP, a cutoff of 400 eV and no dipole correction. It has Γ alone, Gaussian smearing of 0.08 eV, whose free energy it follows, and the PAW files H, Mo and S.", "search": "The kicked atoms are given one common velocity, and the rest start still, at 0 K. Velocity Verlet moves them on VASP's forces, with no thermostat and a time step that keeps each move under about 0.1 Å. As bonds stretch, the electrons are solved again from spin-polarised starts, and a lower state is taken. A trial near the threshold then goes back to about where that state became the lower. The energy that it still gains is added to the outward motion of the kicked atoms and their ligands. A trial ends once the leading atom has turned back, or has come clear, with whatever it carries, by 2.5 Å more than the covalent radii's sum and at least 4 Å, or by 0.8 Å less once it's over the whole slab and pulled by under 0.2 eV/Å. One that does neither in 1.6 ps or 700 steps, or that nears the slab's next image, counts as not leaving. One that is clear counts as leaving if it has energy to spare. That is its kinetic energy along the normal, less the binding that remains and the numerical drift of the total energy, of which a hot molecule, or one with atoms that weren't kicked, is charged only its rise's share. The binding comes from the slab and the fragment calculated apart, each neutral and as it stands. Kicks are tried until one that takes it off and one that doesn't lie within 6%. That assumes that a stronger kick never does less, which can fail where the atom runs into others or can take them with it. Where that seemed likely, a weaker kick was tried too.", "limits": "This is one site and one direction, and counts only the first flight. What leaves is taken to be neutral, and the electrons stay in their lowest state that was found. Their total spin is free to change, which a real flight may be too quick for, and would then cost more. There are no vibrations, which would spread the threshold, and no spin–orbit coupling, which would lower it for a heavy open-shell atom. It isn't the ion energy at which sputtering begins, since an ion passes on only part of its energy, and that has to be turned outwards.", "check_against_measurements": "Three thresholds in r²SCAN were checked against electron-beam damage. A threshold's largest part is the energy to free an atom, which was checked by 24 elements' cohesive energies, without zero-point or spin–orbit terms. In r²SCAN those are a mean of 0.36 eV (6%) off, and the differences between elements 0.51 eV (25%), of which 94% have the right sign. The three thresholds meet the marks that were set beforehand, and those differences miss theirs, of 20%. Neither check has a surface of this sort, so it's unchecked.", "slab": "Mo₁₆H₈S₃₂, over 140 Å². The sheet has the bulk crystal's lattice, and hangs free. The modified layer is the lowest, in r²SCAN+rVV10 in our DFT code, of those that learned potentials proposed after 20,837 trial structures. A plasma leaves a layer that is less ordered, and often thicker. Its lattice is r²SCAN+rVV10's, from our DFT code. Its free atoms were relaxed in r²SCAN in VASP, to a largest force of 0.04 eV/Å.", "threshold_in_r²SCAN": {"eV": 17.3, "between_eV": [16.8, 17.72], "found": "as the middle of those two kicks, to within 2.7%", "the_Mo_leaves_just_above_it_as": "MoS"}, "the_kicked_atoms": {"about": "In r²SCAN, before the kick. Bonds are judged by distance, up to 1.25 times the covalent radii's sum, but none is counted between a compound's cations, and only one for an H on a non-metal. Bader's charges scatter by about 0.1 e between like atoms.", "kicked_mass_Da": 97.0, "depth_of_the_Mo_under_the_highest_atom_Å": 2.8, "bonds_to_the_rest_Å": {"Mo–S": [2.42, 2.43, 2.44, 2.45, 2.49, 2.5], "Mo–H": [1.84], "H–Mo": [1.84, 1.88]}, "bonds_within_the_group_Å": {"Mo–H": [1.84]}, "in_the_way": "Going straight, a kicked Mo would pass 1.77 Å from S 38. They're 2.42 Å apart at rest, and their covalent radii sum to 2.59. So it probably has to squeeze past, and the threshold may not be a measure of its bonds alone.", "Bader_charges_e": {"the_kicked_Mo": 1.22, "the_whole_group": 0.95, "mean_of_the_atoms_that_hold_it": {"H": -0.2, "Mo": 1.15, "S": -0.55}}, "the_slab's_gap_on_these_k_points_eV": 0.42}, "frozen_removal_energy": {"about": "The energy to take the kicked atoms far away with every atom frozen, theirs and the slab's, as single points on the r²SCAN structure. The slab and the free atoms are each neutral, and each the lowest that a few starting spins led to. The other methods start from r²SCAN's electronic states, and only rVV10 has long-range dispersion. Nothing relaxes, so it's more than a desorption energy.", "eV": {"r²SCAN": 11.06, "r²SCAN+rVV10": 11.43, "PBEsol": 12.64, "RPBE": 10.26, "HSE06": 10.99}, "the_methods": "agree that it costs energy", "spread_eV": 2.38, "spread_%_of_r²SCAN's": 21.6, "moments_in_r²SCAN_μB": {"free MoH": 5, "the slab that is left": 0.99}}, "trials_in_r²SCAN": [{"kick_eV": 15.78, "outcome": "the Mo turned back", "after_fs": 360, "steps_calculated": 267, "highest_rise_of_the_group's_centre_Å": 5.27, "gained_by_changes_of_spin_state_eV": 0.13, "drift_of_the_total_energy_%_of_the_kick": -0.4}, {"kick_eV": 16.8, "outcome": "the Mo turned back", "after_fs": 578, "steps_calculated": 622, "highest_rise_of_the_group's_centre_Å": 5.9, "gained_by_changes_of_spin_state_eV": 0.16, "drift_of_the_total_energy_%_of_the_kick": 1.3}, {"kick_eV": 17.72, "outcome": "MoS leaves", "kicked_atoms_that_the_Mo_left_behind": ["H"], "after_fs": 297, "steps_calculated": 287, "highest_rise_of_the_group's_centre_Å": 6.0, "kinetic_energy_along_the_normal_eV": 0.53, "binding_that_remains_eV": 0.22, "spare_eV": 0.32, "gained_by_changes_of_spin_state_eV": 0.22, "drift_of_the_total_energy_%_of_the_kick": -0.2}, {"kick_eV": 18.69, "outcome": "MoS leaves", "kicked_atoms_that_the_Mo_left_behind": ["H"], "after_fs": 316, "steps_calculated": 253, "highest_rise_of_the_group's_centre_Å": 6.07, "kinetic_energy_along_the_normal_eV": 0.38, "binding_that_remains_eV": 0.24, "spare_eV": 0.17, "gained_by_changes_of_spin_state_eV": 0.18, "drift_of_the_total_energy_%_of_the_kick": -0.5}, {"kick_eV": 19.72, "outcome": "MoS leaves", "kicked_atoms_that_the_Mo_left_behind": ["H"], "after_fs": 267, "steps_calculated": 259, "highest_rise_of_the_group's_centre_Å": 6.04, "kinetic_energy_along_the_normal_eV": 0.92, "binding_that_remains_eV": 0.21, "spare_eV": 0.73, "gained_by_changes_of_spin_state_eV": 0.14, "drift_of_the_total_energy_%_of_the_kick": -0.4}], "tests_of_the_method": {"The frozen removal energy in r²SCAN on a shifted 2×2 mesh": {"eV": 10.78, "difference_eV": -0.28, "difference_%": -2.5}, "The frozen removal energy in r²SCAN with harder or semicore PAW files at 600 eV": {"eV": 10.99, "difference_eV": -0.06, "difference_%": -0.6}}, "structure": {"about": "In Å, with atoms counted from 0.", "cell": [[12.693, 0.0, 0.0], [-6.346, 10.992, 0.0], [0.0, 0.0, 18.4]], "symbols": ["S", "S", "S", "S", "S", "S", "S", "S", "S", "S", "S", "S", "S", "S", "S", "S", "Mo", "Mo", "Mo", "Mo", "Mo", "Mo", "Mo", "Mo", "Mo", "Mo", "Mo", "Mo", "Mo", "Mo", "Mo", "Mo", "S", "S", "S", "S", "S", "S", "S", "S", "S", "S", "S", "S", "S", "S", "S", "S", "H", "H", "H", "H", "H", "H", "H", "H"], "positions": [[1.596, 0.907, 2.037], [0.012, 3.654, 2.029], [-1.588, 6.354, 2.007], [-3.172, 9.157, 2.036], [4.616, 0.832, 1.764], [3.147, 3.609, 2.088], [1.597, 6.376, 1.933], [-0.077, 9.19, 2.048], [8.116, 0.776, 1.842], [6.341, 3.836, 1.886], [4.756, 6.365, 2.042], [3.19, 9.147, 2.011], [11.114, 0.894, 2.03], [9.524, 3.637, 2.052], [7.941, 6.381, 2.042], [6.361, 9.135, 2.01], [-0.012, 1.822, 3.57], [-1.572, 4.545, 3.594], [-3.174, 7.297, 3.586], [-4.772, 10.055, 3.587], [3.262, 1.676, 3.628], [1.558, 4.633, 3.597], [0.05, 7.239, 3.593], [-1.676, 10.292, 3.621], [6.361, 1.765, 3.007], [4.793, 4.546, 3.629], [3.169, 7.29, 3.573], [1.594, 10.124, 3.595], [9.505, 1.75, 3.607], [7.894, 4.56, 3.626], [6.348, 7.314, 3.583], [4.786, 10.047, 3.573], [1.539, 0.903, 5.14], [0.01, 3.638, 5.139], [-1.589, 6.353, 5.173], [-3.208, 9.122, 5.16], [4.571, 0.819, 5.586], [3.112, 3.633, 5.162], [1.608, 6.39, 5.246], [-0.057, 9.183, 5.157], [8.115, 0.776, 5.418], [6.344, 3.846, 5.438], [4.745, 6.41, 5.134], [3.208, 9.144, 5.138], [11.142, 0.887, 5.123], [9.559, 3.644, 5.178], [7.947, 6.419, 5.14], [6.348, 9.137, 5.149], [6.337, 4.902, 6.305], [-1.509, 8.208, 3.603], [6.306, 1.63, 4.641], [7.812, 2.653, 3.845], [9.05, 0.212, 6.257], [3.621, 0.266, 6.393], [4.905, 2.641, 3.855], [1.593, 8.242, 3.576]], "held_atoms": [], "kicked_atoms": [22, 55], "direction_of_the_kick": [0, 0, 1], "moves_of_over_0.2_Å_by_the_end_of_the_trial_at_17.72_eV": {"S 0": [-0.06, -0.1, 0.68], "S 1": [-0.02, -0.14, 0.3], "S 2": [-0.09, 0.19, 0.31], "S 3": [-0.11, 0.05, 0.37], "S 4": [-0.16, 0.21, 0.52], "S 5": [0.22, -0.06, 0.33], "S 6": [0.31, -0.11, 0.07], "S 7": [0.11, -0.35, 1.04], "S 8": [0.07, 0.16, 0.31], "S 9": [-0.04, -0.09, 0.62], "S 10": [0.11, -0.15, 0.35], "S 11": [0.14, 0.09, 0.38], "S 12": [0.08, -0.14, 0.58], "S 13": [-0.02, -0.02, 0.37], "S 14": [-0.11, -0.12, 0.41], "S 15": [0.02, -0.04, 0.65], "Mo 16": [-0.02, -0.1, 0.59], "Mo 17": [-0.04, 0.07, 0.22], "Mo 18": [-0.05, -0.07, 0.42], "Mo 19": [0.02, -0.05, 0.66], "Mo 20": [-0.16, 0.13, 0.58], "Mo 21": [0.16, -0.12, 0.08], "Mo 22": [-0.05, 0.56, 6.0], "Mo 24": [0.04, -0.23, 0.41], "Mo 25": [-0.06, 0.0, 0.55], "Mo 26": [0.09, -0.05, 0.24], "Mo 27": [0.04, 0.15, 0.25], "Mo 28": [0.12, -0.03, 0.44], "Mo 29": [-0.02, -0.08, 0.49], "Mo 30": [-0.05, -0.08, 0.48], "Mo 31": [-0.02, -0.07, 0.63], "S 32": [-0.02, 0.0, 0.67], "S 34": [-0.18, -0.02, 0.43], "S 35": [0.34, -0.09, 0.34], "S 36": [0.04, -0.03, 0.2], "S 37": [-0.1, 0.1, 0.45], "S 39": [-0.42, 0.89, 3.9], "S 40": [0.13, 0.02, 0.43], "S 41": [-0.03, -0.04, 0.6], "S 42": [-0.08, 0.01, 0.52], "S 43": [-0.3, -0.12, 0.32], "S 44": [-0.03, -0.03, 0.62], "S 45": [0.15, 0.06, 0.33], "S 46": [0.01, -0.06, 0.43], "S 47": [-0.03, -0.12, 0.61], "H 48": [0.04, -0.02, 0.56], "H 49": [3.11, -0.63, 0.72], "H 50": [0.02, -1.68, -0.28], "H 51": [0.12, -0.07, 0.41], "H 52": [0.03, -0.03, 0.47], "H 53": [0.25, -0.1, 0.35], "H 54": [-0.08, -0.01, 0.41], "H 55": [-0.56, -0.92, -1.18]}}, "run_times": ["r²SCAN relaxation in VASP (56 atoms): 2,072 s on 16 vCPUs (AMD EPYC).", "single point in VASP (r²SCAN), 9 runs (54 to 56 atoms): 96 to 764 s each on 16 vCPUs (AMD EPYC, Intel Xeon).", "single points of a free atom or molecule in VASP, in several spin states (r²SCAN), 5 runs (2 atoms): 328 to 576 s each on 16 vCPUs (AMD EPYC, Intel Xeon).", "a leg of a r²SCAN trajectory in VASP, 28 runs (56 atoms): 485 to 5,129 s each on 16 vCPUs (AMD EPYC, Intel Xeon).", "single points in VASP (r²SCAN, r²SCAN+rVV10, PBEsol, RPBE), 2 runs (54 to 56 atoms): 153 to 288 s each on 16 vCPUs (AMD EPYC).", "single points of a free atom or molecule in VASP, in several spin states (r²SCAN, r²SCAN+rVV10, PBEsol, RPBE) (2 atoms): 402 s on 16 vCPUs (Intel Xeon).", "r²SCAN single point in VASP, with Bader's charges by critic2 (56 atoms): 160 s on 16 vCPUs (AMD EPYC).", "single points in VASP (r²SCAN, HSE06), 2 runs (54 to 56 atoms): 288 to 614 s each on 16 vCPUs (AMD EPYC).", "single points of a free atom or molecule in VASP, in several spin states (r²SCAN, HSE06) (2 atoms): 173 s on 16 vCPUs (AMD EPYC)."]}